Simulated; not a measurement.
{"formula": "KLiCeBr5", "space_group": "C2/c", "property": "refractive index and optical absorption", "method": {"name": "r²SCAN+U by independent particles, moved to HSE06's gap, without excitons, local fields, phonons or spin–orbit coupling", "program": "dft", "known_error": "We have no test on magnets, and in our tests on 54 other crystals with direct gaps over 1.2 eV, it missed the refractive index measured below the gap by 3% on average."}, "notes": ["Spin–orbit coupling, which is left out, splits a partly filled f shell, and may change the gap and this spectrum markedly.", "The onsets share the error of HSE06's gap. We have no test on such magnets, and in our tests on 44 magnetic insulators of 3d metals HSE06 missed the measured gap by 0.7 eV on average.", "Coordinates of k are in the reciprocal axes of the conventional cell.", "The remaining notes are on the crystal's structure and ground state.", "In our tests on UO₂, CeO₂ and CeF₃, the gap in r²SCAN+U was about 1 to 3 eV too narrow (against the measured gaps in Chen and Kaltsoyannis, J. Phys. Chem. C 126, 11426, 2022; Lukens et al., Chemical Science, 2023; and Itoh et al., Journal of Luminescence, 2009).", "r²SCAN+U can choose the wrong magnetic order, or give one to a crystal that really has none."], "caution": "Some of these results are doubtful; see the notes after them.", "structure": {"cell": {"a": 9.283, "b": 12.752, "c": 10.605, "beta": 112.54}, "sites": [["K", "4e", 0, 0.3622, 0.25], ["Li", "4e", 0, 0.6893, 0.25], ["Ce", "4a", 0, 0, 0], ["Br", "4e", 0, 0.0995, 0.25], ["Br", "8f", 0.1287, 0.199, 0.6278], ["Br", "8f", 0.1806, 0.4309, 0.9381]], "relaxed_in": "r²SCAN+U (U = 1 eV on Ce)", "starting_structure": "a calculated one from the Alexandria database"}, "values": {"refractive_index_at_long_wavelengths": 1.61, "electronic_permittivity": 2.61, "refractive_index_at_589_nm": 1.63, "refractive_index_at_589_nm_by_polarisation": {"along c": 1.62, "along b": 1.64, "perpendicular to the bc plane": 1.64}, "birefringence_at_long_wavelengths": 0.021, "birefringence_at_589_nm": 0.022, "abbe_number": 48, "onset_of_direct_absorption_at_1_per_μm_eV": 6.17, "onset_above_band_gap_eV": 1.35, "onset_of_direct_absorption_at_10_per_μm_eV": 7.08, "direct_absorption_at_589_nm_per_μm": 0, "efficiency_of_an_ideal_solar_cell_0.5_μm_thick_by_direct_absorption_percent": 0.0}, "ground_state": {"method": "r²SCAN+U", "program": "dft", "energy_above_hull_meV_per_atom": 43, "magnetic_order": "antiferromagnetic", "kind_of_order_is_decided_in_this_method": false}, "notes_on_the_results": {"notes": ["Every transition is moved up by 2.68 eV, which makes the least direct gap 4.81 eV, as in HSE06. That is also its band gap.", "The transition across r²SCAN+U's least direct gap, at the zone-boundary point k = (0.5, 0.5, −0.5), is forbidden or nearly so: its Kane energy 2|p|²/m is under 0.01 eV. No transition at that point up to 3.0 eV higher has a mean Kane energy of 1 eV.", "Direct absorption that is under 1 per μm, but can still matter in a thick piece, begins at the least direct gap of 4.81 eV.", "The polarisations' onsets lie close together: their spread, from where one reaches 1 per μm to where all do, is 0.06 eV.", "Up to 12 eV, the mean ε₂, smoothed by 0.1 eV, has peaks of 0.44 at 6.4 eV, 0.77 at 7.3 eV, 3.4 at 8.3 eV and 3.6 at 10.9 eV.", "The shift exceeds the gap that it corrects, so the strength of the absorption near the edge is uncertain. Where that absorption is strong, the index is uncertain too, even at long wavelengths. In a magnet one shift for all transitions is crude, and those within an ion's own shell, which colour many such crystals, are missing. r²SCAN+U misplaces the f levels of Ce, so the transitions from or to them are unreliable.", "The remaining notes are on the crystal's structure and ground state.", "The magnetic order is undecided, since the lowest states are too close to rank with confidence."]}, "run_times": {"this_property": ["HSE06 single point with band energies, with its SCF unconverged, 2 runs (16 atoms, 18 k-points, bands at 6 k-points, spin-polarised): 93 s to 2.5 min each on 32 vCPUs (Intel Xeon).", "PBEsol+U single point, 2 runs (16 atoms, 9 k-points, spin-polarised): 40 s to 4.0 min each on 4 vCPUs (Intel Xeon).", "PBEsol+U search for the lowest filling of the orbitals (16 atoms, 9 k-points, spin-polarised, light settings): 2.2 min on 4 vCPUs (Intel Xeon).", "HSE06 single point with band energies (16 atoms, 18 k-points, bands at 8 k-points, spin-polarised): 15 min on 32 vCPUs (Intel Xeon).", "r²SCAN+U single point with independent-particle optics, 2 runs (16 atoms, 84 k-points, spin-polarised): 3.8 min (1 k-point for the optics, 57 empty bands) and 29 min (122 empty bands, k·p interpolation between the k-points) on 16 vCPUs (Intel Xeon).", "Together these used 19 vCPU-hours."]}}